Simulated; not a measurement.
{"formula": "Sr3RuO6", "space_group": "R-3", "property": "Mössbauer parameters", "of": {"nucleus": "99Ru"}, "method": {"name": "r²SCAN", "program": "dft", "known_error": "In our tests its isomer shifts missed 11 measured ones by 0.06 mm/s on average, of a range of 1.9."}, "notes": ["The parameters are for atoms at rest. Velocities are for the γ ray of 89.4 keV. The coupling is eQVzz, for the excited level's tabulated quadrupole moment Q of +231 mb (Stone, IAEA, INDC(NDS)-0833, 2021). A site's number counts its element's sites in the structure's order.", "The hyperfine field rests on the calculated magnetic order, leaves out its orbital and dipolar parts, which can be as large, and isn't given as a value. In our tests on two oxides, with parallel spins, it was 0.9 and 2.9 times the measured one.", "The isomer shift is against Ru metal, from the density at the nucleus by a straight line that is fitted to the measured shifts of 11 sites. Four of those are complex ions, which we calculated in salts of our own choice. We haven't compared this nucleus's calculated couplings with measured ones.", "The gradients are those of the magnetic state, whose order, uneven filling of the orbitals or slight distortion can give a site a gradient or an asymmetry that the structure's symmetry forbids.", "The gradient at Ru depends on how its open d shell is filled, which spin–orbit coupling, left out here, can change. In our tests on four salts of Fe with nearly degenerate d orbitals, the splittings were mostly 1.6 to 3 times too large.", "The remaining notes are on the crystal's structure and ground state.", "Without a U, r²SCAN can turn an insulating oxide or halide with moments into a metal.", "r²SCAN can give a metal moments that are too large, or that the real one lacks, and can choose the wrong order."], "caution": "The crystal's structure or ground state is in some doubt; see the notes after the results.", "structure": {"cell": {"a": 9.814, "c": 11.336}, "sites": [["Sr", "18f", 0.0414, 0.2696, 0.2021], ["Ru", "3a", 0, 0, 0], ["Ru", "3b", 0, 0, 0.5], ["O", "18f", 0.0256, 0.1755, 0.4061], ["O", "18f", 0.0266, 0.1728, 0.9018]], "relaxed_in": "r²SCAN", "starting_structure": "a calculated one from the Alexandria database"}, "values": {"sites": {"Ru1": {"isomer_shift_mm_per_s": 0.26, "quadrupole_coupling_mm_per_s": -0.32, "Vzz_1e21_V_per_m2": -4.18, "asymmetry": 0, "Vzz_axis": "along c", "contact_hyperfine_field_T": null}, "Ru2": {"isomer_shift_mm_per_s": 0.31, "quadrupole_coupling_mm_per_s": -0.3, "Vzz_1e21_V_per_m2": -3.81, "asymmetry": 0, "Vzz_axis": "along c", "contact_hyperfine_field_T": null}}, "mean_isomer_shift_mm_per_s": 0.28}, "ground_state": {"method": "r²SCAN", "program": "dft", "energy_above_hull_meV_per_atom": 49, "magnetic_order": "ferromagnetic"}, "notes_on_the_results": {"notes": ["At Ru1 the calculation gives a contact hyperfine field of −38.3 T, counted as positive along the crystal's net spin moment.", "At Ru2 the calculation gives a contact hyperfine field of −34.0 T, counted as positive along the crystal's net spin moment.", "By Löwdin's projections, Ru1's d orbitals hold 5.90 electrons, and dxy + dx²−y² − (dxz + dyz)/2 − dz² is −0.08, with z along the axis of Vzz; Ru2's d orbitals hold 5.86 electrons, and dxy + dx²−y² − (dxz + dyz)/2 − dz² is −0.13, with z along the axis of Vzz. These counts move charge from anions to cations, so they compare only between sites with like neighbours, and to about 0.03 electron. A positive imbalance makes Vzz more positive, but uneven p orbitals, which aren't counted, often outweigh it.", "The remaining notes are on the crystal's structure and ground state.", "The crystal lies 49 meV per atom above another structure of this formula, one built by analogy with a form of Sr₃WO₆, in space group P1.", "The Ru ions lie on a symmetry axis and, by a rough count from the net moment, may have their d level partly filled. Uniform strains that split it led to no clearly lower state, but no run started from a Jahn–Teller distortion that alternates from ion to ion. So r²SCAN could have missed a gap that needs such a distortion, or an order of the orbitals or charges.", "The ground state leaves out spin–orbit coupling, which is strong on Ru, and can change or remove the moments, and with them the order and any gap."]}, "run_times": {"this_property": ["r²SCAN single point with electric field gradients, 2 runs (20 atoms, spin-polarised): 29 s (275 k-points) and 76 s (648 k-points) on 16 vCPUs (AMD EPYC).", "r²SCAN single point (20 atoms, 8×8×8 k-mesh, spin-polarised): 64 s on 16 vCPUs (AMD EPYC).", "Together these used 45 vCPU-minutes."]}}